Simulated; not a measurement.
{"formula": "Sc2O3", "space_group": "Ia-3", "property": "point defect", "of": {"defect": "H on O's site"}, "method": {"name": "HSE06 supercell at one k-point, with the atoms relaxed from where r²SCAN left them after a search in PBEsol, and corrected for its size, with r²SCAN's changes of energy in a larger supercell of 160 atoms", "program": "VASP 6.6.1, with our DFT code for the band gap and the permittivities, and pydefect 0.10.1 for the correction", "known_error": "This sort of defect wasn't checked systematically, but donors' levels deeper than 0.1 eV were 0.3 eV from measured ones on average, and anion vacancies' 0.5 eV; those tests had no larger supercell and no relaxation in the hybrid. This method failed a later check on impurities of many sorts, though it would have passed without the cases in Ge. It missed 11 of 52 measured levels, and we allowed at most a fifth. With each missed one put at a band edge, it was off by 17% of the gap on average, and a guess of mid-gap by 24%. That leaves out 54 more, which it hadn't settled or hadn't been run for. Of the 33 in hosts other than Ge it missed 2, and was off by 9%, against that guess's 24%."}, "notes": ["Only the nearest neighbours are listed, so longer bonds may be left out.", "The remaining notes are on the crystal's structure and ground state.", "The gap in r²SCAN is typically 20 to 30% too narrow, by our tests."], "caution": "Some of these results are doubtful; see the notes after them.", "structure": {"cell": {"a": 9.836}, "sites": [["Sc", "8a", 0, 0, 0], ["Sc", "24d", 0.2859, 0, 0.25], ["O", "48e", 0.0955, 0.1415, 0.6312]], "relaxed_in": "r²SCAN", "starting_structure": "a measured one from the Crystallography Open Database"}, "values": {"host_band_gap_eV": 5.72, "stable_charges": [1, 0, -1], "transition_levels": [{"charges": "+1/0", "above_valence_band_eV": 5.11, "below_conduction_band_eV": 0.61}, {"charges": "0/-1", "above_valence_band_eV": 5.43, "below_conduction_band_eV": 0.29}], "capture_of_a_carrier": {"charge_before": 0, "captures": "hole", "zero_phonon_line_eV": 5.11, "relaxation_energy_eV": 0.94, "mean_phonon_energy_meV": 70, "huang_rhys_factor": 13.4, "classical_barrier_to_nonradiative_capture_eV": 4.61, "emission_peak_if_radiative_eV": 4.17, "emission_width_at_300_K_eV": 0.65}}, "ground_state": {"method": "r²SCAN", "program": "our DFT code", "energy_above_hull_meV_per_atom": 0, "magnetic_order": "none"}, "notes_on_the_results": {"notes": ["Charges from +1 to −1 were calculated, in a supercell of 80 atoms whose images lie 9.8 Å apart. There, at one mean-value k-point, away from Γ, VASP relaxed 15 defect structures with PBEsol, and then, with r²SCAN, the best at each charge that the defect held. A relaxation stops, often at its first step in the second functional, once it is predicted to gain under 4 meV more in the first or 8 meV in the second, and that gain is counted. One that runs out of steps may have up to 50 meV left. The size correction (after Kumagai and Oba) uses a static permittivity of 15.6.", "VASP then relaxed the perfect cell and four of the defect's structures in HSE06, on the same lattice. The perfect cell's atoms moved by up to 0.01 Å, which gained 0.01 eV, and the defect's structures were given the same moves beforehand. The valence-band top is the perfect cell's highest level, moved by r²SCAN's step from its k-point to the true top. The gap of 5.72 eV is HSE06's by our DFT code on r²SCAN's structure, plus the 0.02 eV by which relaxing widened it at the cell's k-point.", "With r²SCAN, VASP also relaxed the states that are stable or nearly so in a larger supercell, of 160 atoms whose images lie 13.9 Å apart, and corrected them likewise. That changed their energies by −0.01 eV at +1, +0.01 eV at 0 and +0.04 eV at −1. HSE06 wasn't run in that cell, and its energies at those charges are given the same changes.", "As the Fermi level rises through the gap, the defect's charge goes from +1 to 0, then −1. (+1/0) lies 5.11 eV above the valence-band top and 0.61 eV below the conduction-band bottom. (0/−1) lies 5.43 eV above the valence-band top and 0.29 eV below the conduction-band bottom.", "Counting from the valence-band top, the study from r²SCAN's energies, in HSE06's gap of 5.70 eV on r²SCAN's structure, has (+1/0) at 4.91 eV; (0/−1) at 5.20 eV.", "At a charge of +1, it has 4 Sc at 2.17 to 2.26 Å and 1 O at 2.65 Å, where O had 4 Sc at 2.08 to 2.16 Å and 1 O at 2.72 Å. At a charge of 0, with one unpaired electron and 59% of the atoms' spin on two Sc, it has 4 Sc at 2.07 to 2.31 Å, where O had 4 Sc at 2.08 to 2.16 Å. At a charge of −1, it has 3 Sc at 2.01 to 2.13 Å, where O had 4 Sc at 2.08 to 2.16 Å (of which 1 Sc is now 2.51 Å away), and lies 0.4 Å off the site.", "The defect's own relaxation in HSE06 gained 0.02 eV at +1, 0.03 eV at 0 and 0.05 eV at −1.", "At a charge of 0 the defect can capture a hole from the valence-band top, which frees 5.11 eV. The atoms then move, by 1.5 amu^½ Å in mass-weighted distance, and give 0.94 eV to phonons, so the emission peaks at 4.17 eV. Of that relaxation, 0.34 eV is the correction for the cell's size, mostly for the ions' polarisation beyond it. The motion and its forces are only those within the cell. By the forces that set off that motion, the phonons' mean energy is 70 meV, and so the Huang–Rhys factor is 13. That makes the band 0.61 eV wide at half its height in the cold, and 0.65 eV at 300 K. The two states' parabolas cross 4.6 eV up, which is the classical barrier to capture without light. Any error in HSE06's gap passes into these energies. Stiff modes rule the phonons' mean energy, so the Huang–Rhys factor is a lower bound. In our one test, HSE06 put the emission of C in GaN 0.6 eV too low.", "HSE06 often makes so wide a gap too narrow, by a few tenths of an eV or, in the widest, by over 2 eV, so levels may lie further from one edge or both than is given, and one just inside the true gap may be missed.", "The functionals r²SCAN, HSE06 and DD-RSH-CAM agree that this defect can turn positive (a donor level) or negative (an acceptor level), and that it is stable at a charge of +1, 0 and −1. A level counts here however deep it is, and needn't dope the crystal. Of the levels that can be compared, (0/−1) differs most: r²SCAN, HSE06 and DD-RSH-CAM put it 91%, 95% and 88% of the way up their gaps, and differ by 7% of the gap. These results aren't independent: each hybrid starts from r²SCAN's structures and spins and tries no other charge, and r²SCAN takes HSE06's band edges.", "The remaining notes are on the crystal's structure and ground state.", "Only estimates put some other structures of this formula higher, so one may still be lower. They rest partly on a stored DFT result in ABINIT's r²SCAN, shifted by a fit to the scale of our DFT code's r²SCAN, and partly on a structure that a learned potential relaxed, and DFT didn't."]}, "run_times": {"this_property": ["Our DFT code, r²SCAN single point (40 atoms, 3×3×3 k-mesh): 9 s on 4 vCPUs (AMD EPYC).", "Our DFT code, HSE06 single point with band energies (40 atoms, 3×3×3 k-mesh, bands at 3 k-points): 2.1 min on 16 vCPUs (AMD EPYC).", "Our DFT code, r²SCAN single point with band energies (40 atoms, 4×4×4 k-mesh, bands at 4 k-points): 6 s on 16 vCPUs (AMD EPYC).", "Our DFT code, r²SCAN DFPT Γ-point phonons, permittivity and Born charges with their ground state (40 atoms, 3×3×3 k-mesh, further k-points of its own for the field's response): 77 s on 16 vCPUs (AMD EPYC).", "pydefect, finite-size charge corrections, 27 runs: 2 to 4 s each on 4 vCPUs (AMD EPYC), summing to 71 s.", "Its runs, timed or not, include those on the perfect crystal, and the semilocal search for the defect's structures."]}}